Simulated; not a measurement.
{"formula": "Bi10Mo3O24", "space_group": "C2", "property": "point defect", "of": {"defect": "interstitial H"}, "method": {"name": "DD-RSH-CAM supercell at one k-point, with the atoms held where r²SCAN left them after a search in PBEsol, and corrected for its size", "program": "VASP 6.6.1, with our DFT code for the band gap and the permittivities, and pydefect 0.10.1 for the correction", "known_error": "This sort of defect wasn't checked systematically, but donors' levels deeper than 0.1 eV were 0.4 eV from measured ones on average, and anion vacancies' 0.2 eV."}, "notes": ["Charges from +1 to −1 were calculated, in a supercell of 74 atoms whose images lie 10.4 Å apart. There, at one mean-value k-point, away from Γ, VASP relaxed eleven defect structures with PBEsol, and then, with r²SCAN, the best at each charge that the defect held. A relaxation stops, often at its first step in the second functional, once it is predicted to gain under 4 meV more in the first or 8 meV in the second, and that gain is counted. One that runs out of steps may have up to 50 meV left. The size correction (after Kumagai and Oba) uses a static permittivity of 24 to 39 by axis.", "Only its likeliest places were calculated, so a lower one may have been missed. Only the nearest neighbours are listed, so longer bonds may be left out.", "The remaining notes are on the crystal's structure and ground state.", "With spin–orbit coupling a gap in r²SCAN is usually too narrow, so it needn't be nearer the real one than the gap without."], "caution": "Some of these results are doubtful; see the notes after them.", "structure": {"cell": {"a": 23.734, "b": 5.658, "c": 8.729, "beta": 95.89}, "sites": [["Bi", "4c", 0.0367, 0.0003, 0.324], ["Bi", "4c", 0.0759, 0.5, 0.5907], ["Bi", "4c", 0.1483, 0.4789, 0.2475], ["Bi", "4c", 0.1929, 0.9182, 0.5458], ["Bi", "4c", 0.2397, 0.4764, 0.8126], ["Mo", "2a", 0, 0.5169, 0], ["Mo", "4c", 0.1265, 0.9575, 0.9251], ["O", "2b", 0, 0.2047, 0.5], ["O", "2b", 0, 0.7186, 0.5], ["O", "4c", 0.0102, 0.3472, 0.8353], ["O", "4c", 0.06, 0.6987, 0.0512], ["O", "4c", 0.0757, 0.892, 0.7666], ["O", "4c", 0.1029, 0.2669, 0.405], ["O", "4c", 0.1086, 0.1364, 0.0813], ["O", "4c", 0.1084, 0.7557, 0.4247], ["O", "4c", 0.171, 0.7153, 0.9892], ["O", "4c", 0.1757, 0.1386, 0.8372], ["O", "4c", 0.1757, 0.5725, 0.6438], ["O", "4c", 0.222, 0.7493, 0.3478], ["O", "4c", 0.2231, 0.2642, 0.313]], "relaxed_in": "r²SCAN", "starting_structure": "a calculated one from the Materials Project"}, "values": {"host_band_gap_eV": 4.58, "stable_charges": [1, 0, -1], "transition_levels": [{"charges": "+1/0", "above_valence_band_eV": 3.27, "below_conduction_band_eV": 1.31}, {"charges": "0/-1", "above_valence_band_eV": 4.18, "below_conduction_band_eV": 0.4}]}, "ground_state": {"method": "r²SCAN", "program": "our DFT code", "energy_above_hull_meV_per_atom": 0, "magnetic_order": "none"}, "notes_on_the_results": {"notes": ["VASP then ran DD-RSH-CAM on four of the defect's structures and on the perfect cell, with the atoms held. Those are the states that were stable in r²SCAN or might become so, and the hybrid hasn't tested any other charge. The valence-band top is the perfect cell's highest level, moved by r²SCAN's step from its k-point to the true top, and the gap of 4.6 eV is DD-RSH-CAM's by our DFT code. These values leave out spin–orbit coupling, which narrows the ground state's gap by 0.12 eV. DD-RSH-CAM's share of exact exchange falls from 100% at short range to 20% at long range, which is the inverse of the crystal's electronic permittivity, and is half way between at 0.4 Å. Where a band edge is made of d levels whose shell isn't full, DD-RSH-CAM's gap can be far too wide: by 1 to 3 eV in the monoxides from MnO to NiO (Liu et al., 2020, J. Phys.: Condens. Matter 32, 015502). In our tests it is 0.7 eV too wide in TiO₂, whose shell is empty, and in LiCoO₂, whose cobalt has no moment, it is 6.5 eV where HSE06 gives 4.2.", "As the Fermi level rises through the gap, the defect's charge goes from +1 to 0, then −1. (+1/0) lies 3.27 eV above the valence-band top and 1.31 eV below the conduction-band bottom. (0/−1) lies 4.18 eV above the valence-band top and 0.40 eV below the conduction-band bottom.", "Counting from the valence-band top, the study from r²SCAN's energies, in HSE06's gap of 3.8 eV, has (+1/0) at 2.72 eV; (0/−1) unsettled at 3.33 eV. That puts (+1/0) 1.09 eV below HSE06's conduction-band bottom. That study's energy at a charge of 0 isn't plain r²SCAN's, whose self-interaction tends to spread a carrier. The trapped electron's energy is taken from its orbital, as calculated in the same structure without that carrier.", "At a charge of +1, it has 1 O at 0.98 Å, and one O atom has moved 1.0 Å off its site. At a charge of 0, with one unpaired electron and 82% of the atoms' spin on one Mo, it has 1 O at 1.00 Å, and one O atom has moved 1.0 Å towards it. At a charge of −1, it has 2 Bi at 2.12 to 2.25 Å and 1 O at 2.48 Å.", "At a charge of 0, DD-RSH-CAM leaves a force of 1.2 eV/Å, net of any in the perfect cell, on an atom, so that state might gain up to some tenths of an eV by relaxing. With self-interaction taken out, the study in r²SCAN traps an electron 1.09 eV from the conduction-band bottom, at a charge of 0. Methods can differ by half an eV or more on such a carrier, even on one structure.", "In the study in r²SCAN, the last electron at a charge of −1 is bound hardly more deeply, if at all, than one that traps itself in the perfect crystal, which gains 0.82 eV with its self-interaction avoided. So it may belong or pass to the host, and that charge may not be stable.", "The remaining notes are on the crystal's structure and ground state.", "The ground state's band edges weren't searched for again with spin–orbit coupling, so its gap with that may be too wide.", "Without spin–orbit coupling, a wide gap in r²SCAN of an oxide of Bi is typically within about 10% of the measured edge of absorption."]}, "run_times": {"this_property": ["Our DFT code, r²SCAN DFPT permittivity and Born charges with their ground state (37 atoms, 25 k-points, further k-points of its own for the field's response): 54 s on 16 vCPUs (AMD EPYC).", "Our DFT code, RPA@r²SCAN dielectric matrix at one q-point with its ground state (37 atoms, 3 k-points, 2,432 empty bands, 100 eV screening cutoff): 4.4 min on 16 vCPUs (AMD EPYC).", "Our DFT code, DD-RSH-CAM single point (37 atoms, 15 k-points): 4.5 min on 16 vCPUs (AMD EPYC).", "Our DFT code, DD-RSH-CAM's screened stand-in single point with band energies (37 atoms, 15 k-points, bands at 4 k-points): 7.6 min on 16 vCPUs (AMD EPYC).", "Our DFT code, r²SCAN single point (37 atoms, 25 k-points): 18 s on 16 vCPUs (AMD EPYC).", "Our DFT code, HSE06 single point with band energies (37 atoms, 15 k-points, bands at 4 k-points): 6.4 min on 16 vCPUs (AMD EPYC).", "Our DFT code, r²SCAN single point with band energies (37 atoms, 36 k-points, bands at 4 k-points): 24 s on 16 vCPUs (AMD EPYC).", "Our DFT code, r²SCAN DFPT Γ-point phonons, permittivity and Born charges with their ground state (37 atoms, 25 k-points, further k-points of its own for the field's response): 4.8 min on 16 vCPUs (AMD EPYC).", "Our DFT code, r²SCAN DFPT Γ-point phonons with their ground state (37 atoms, 80 k-points): 26 min on 16 vCPUs (AMD EPYC).", "pydefect, finite-size charge corrections, 20 runs: 2 to 4 s each on 4 vCPUs (AMD EPYC), summing to 57 s.", "Its runs, timed or not, include those on the perfect crystal, and the semilocal search for the defect's structures."]}}